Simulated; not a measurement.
{"formula": "MgHgCl4", "space_group": "C2/m", "property": "spin–orbit splittings at the band edges", "method": {"name": "r²SCAN with spin–orbit coupling", "program": "dft", "known_error": "In our tests on 11 semiconductors with no atom heavier than tellurium, r²SCAN's split-off energies were typically 5% under the measured ones (in Carrier and Wei, arXiv:cond-mat/0403409), while its gaps are usually too narrow, and its spin splittings have had only one test against measurement (Sakano et al., arXiv:1205.3005)."}, "notes": ["The bands, and so the gap, were made self-consistent with spin–orbit coupling, with no atom moved.", "The crystal has an inversion, which with time reversal keeps every level twofold, so no band's spins are split.", "Coordinates of k are in the reciprocal axes of the conventional cell.", "The remaining notes are on the crystal's structure and ground state.", "The gap of a halide in r²SCAN+rVV10 is typically 25 to 35% too narrow, by our tests."], "structure": {"cell": {"a": 13.392, "b": 3.734, "c": 6.593, "beta": 119.72}, "sites": [["Mg", "2a", 0, 0, 0], ["Hg", "2d", 0, 0.5, 0.5], ["Cl", "4i", 0.1232, 0, 0.438], ["Cl", "4i", 0.3797, 0, 0.027]], "relaxed_in": "r²SCAN+rVV10", "starting_structure": "a calculated one from the Alexandria database"}, "values": {"r²SCAN_gap_without_the_coupling_eV": 2.88, "r²SCAN_gap_with_the_coupling_eV": 2.85, "valence_top_at": "zone-boundary point k = (1, 0, −0.5)", "conduction_bottom_at": "Γ", "valence_spin_splitting_meV": 0, "valence_spin_splitting_coefficient_α_eV_Å": 0, "conduction_spin_splitting_meV": 0, "conduction_spin_splitting_coefficient_α_eV_Å": 0}, "ground_state": {"method": "r²SCAN+rVV10", "program": "dft", "energy_above_hull_meV_per_atom": 31, "magnetic_order": "none"}, "notes_on_the_results": {"notes": ["Without the coupling, neither edge is a threefold level that lies clear of the other bands, so no split-off energy is given."]}, "run_times": {"this_property": ["r²SCAN single point, 2 runs (6 atoms): 7 s (72 k-points) and 12 s (288 k-points) on 4 vCPUs (Intel Xeon).", "r²SCAN single point with band energies, 2 runs (6 atoms, 72 k-points): 8 s (bands at 25 k-points) and 10 s (bands at 113 k-points) on 4 vCPUs (Intel Xeon).", "r²SCAN+SOC single point with band energies (6 atoms, 72 k-points, with a search for the band edges over many further k-points): 10 s on 16 vCPUs (Intel Xeon).", "Together these used 5.1 vCPU-minutes."]}}